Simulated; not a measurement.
{"formula": "Au5InSb", "space_group": "P4/mmm", "property": "optical response and colour of a metal", "method": {"name": "r²SCAN", "program": "dft", "known_error": "In our tests on 21 metals, its reflectance near 633 nm missed the measured one by 4 percentage points in the median, but by 19 to 28 in copper, TiN and AuAl₂, and in an earlier test by 38 in VN."}, "notes": ["The spectrum is that of independent particles, without local fields or spin–orbit coupling. The free electrons' damping isn't calculated, but taken as 0.1 eV. The transitions between bands are smeared by 0.1 eV, and their lifetimes, which would smooth peaks and dips, are left out.", "A reflectance is a flat surface's at normal incidence, and the colour is that of its mirror reflection in daylight. They and ε are means over polarisations. The film is free-standing and has that mean ε, and the sunlight is AM1.5G. The sphere is far smaller than the wavelength, and a value for a range is a mean over photon energy.", "r²SCAN puts the filled d bands of Au too high, so any transitions from them begin too low, in a true metal by some tenths of an eV.", "The lowest plasmon is taken as the first energy at which ε₁ rises through zero with an ε₂ under 2, or under 5 if that zero is sharp."], "values": {"unscreened_plasma_energy_of_free_electrons_eV": 6.58, "least_unscreened_plasma_energy_over_polarisations_eV": 6.44, "polarisation_of_plasmon_and_onset": "none, as they are those of the mean ε", "lowest_plasmon_eV": null, "interband_onset_eV": null, "reflectance_percent": {"450 nm": 68, "550 nm": 76, "633 nm": 79, "650 nm": 79}, "permittivity_at_633_nm": {"ε1": -19, "ε2": 13}, "interband_ε2": {"0.5 eV": 158, "0.75 eV": 93, "1 eV": 44, "1.25 eV": 29, "1.5 eV": 19, "2 eV": 12, "3 eV": 6.6, "5 eV": 4.9}, "plasmonic_quality_−ε1/ε2_at_633_nm": 1.5, "colour_CIELAB": {"L*": 90, "a*": -1, "b*": 6, "C*": 7}, "sunlight_absorbed_by_an_opaque_piece_percent": 20, "daylight_through_a_10_nm_film_percent": 29, "width_of_hyperbolic_range_eV": 0.0, "absorption_of_a_small_sphere_in_water_um2_per_um3": {"400 to 700 nm": 20, "700 to 1350 nm": 2.0}, "mean_interband_ε2_from_800_to_2500_nm": 62}, "structure": {"cell": {"a": 4.138, "c": 8.304}, "sites": [["Au", "1a", 0, 0, 0], ["Au", "4i", 0, 0.5, 0.2573], ["In", "1c", 0.5, 0.5, 0], ["Sb", "1b", 0, 0, 0.5]], "relaxed_in": "r²SCAN", "starting_structure": "a calculated one from the Alexandria database"}, "ground_state": {"method": "r²SCAN", "program": "dft", "energy_above_hull_meV_per_atom": 70, "magnetic_order": "none"}, "notes_on_the_results": {"notes": ["The free electrons' plasma energy is 6.58 eV (6.7 across c and 6.4 along c). The mean ε₁ first rises through zero at 9.74 eV, but with an ε₂ of 2.1 that is too damped to count as a plasmon. With such a loss a zero counts only if its width is under a fifth of its energy, and this one's width is 4.90 eV. The mean ε has no plasmon up to 22 eV.", "The mean ε₂ of the transitions between bands is already over 1 at 0.3 eV, the lowest energy that is looked at, so no onset is given.", "At 633 nm, depending on the polarisation, it reflects 77% across c and 83% along c, a contrast of 6 points.", "The absorption of a small sphere of it in water has no strong, clear peak between 0.5 and 5 eV, but rises to 97 μm² per μm³ by 5 eV. The sphere's plasmon needs ε₁ near −3.5 and a small ε₂."]}, "run_times": {"this_property": ["r²SCAN single point with independent-particle optics (7 atoms, 432 k-points, 106 bands, k·p interpolation between the k-points): 69 s on 4 vCPUs (AMD EPYC)."]}}